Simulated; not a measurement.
{"formula": "Sr5(PO4)3Cl", "space_group": "P6_3/m", "property": "surface energy and band edges", "of": {"face": "(1 0 -1 0)", "terminations": ["half a plane of Sr, with 2 O at 0.15 Å beneath it as cut", "half a plane of Sr, with O at 0.98 Å beneath it as cut"]}, "method": {"name": "r²SCAN on a slab, with HSE06 for the band edges that are marked so", "program": "dft", "known_error": "In our tests on ten faces, ionisation energies were on average 0.4 eV off in HSE06 and 0.8 in r²SCAN, and up to 1.1 and 1.7 too low (MgO), and seven faces' affinities 0.3 and 0.4 eV off on average, and up to 0.9 and 1.2; the surface energy is untested."}, "notes": ["The band edges are the crystal's own, and leave out the face's states in the gap, which either side may hold.", "The cut leaves half of one plane on each side, and a face that ends in a whole plane can have very different values.", "The cut breaks 19.7 Sr–O (2.44 to 2.89 Å) and 2.8 Sr–Cl (3.09 Å) bonds per nm², for the two new faces together.", "The slab's two sides differ, so its energy and stress are their means, and any pair of numbers is in the order of the terminations.", "The slab is bare and stoichiometric. A learned potential (PET-OMat) chose its cut and starting positions, from which r²SCAN relaxed it, with its middle held. A reconstruction may have been missed.", "The remaining notes are on the crystal's structure and ground state.", "The gap in r²SCAN is typically 20 to 30% too narrow, by our tests."], "caution": "Some of these results are doubtful; see the notes after them.", "structure": {"cell": {"a": 9.898, "c": 7.191}, "sites": [["Sr", "4f", "1/3", "2/3", 0.0012], ["Sr", "6h", 0.008, 0.2572, 0.25], ["P", "6h", 0.4073, 0.3721, 0.25], ["O", "6h", 0.1435, 0.6622, 0.25], ["O", "6h", 0.533, 0.1209, 0.25], ["O", "12i", 0.0894, 0.3561, 0.5763], ["Cl", "2b", 0, 0, 0]], "relaxed_in": "r²SCAN", "starting_structure": "a measured one from the Crystallography Open Database", "slab": {"atoms": 126, "thickness_A": 25.7, "surface_cell": {"a": 7.19, "b": 9.9, "gamma": 90.0}}}, "values": {"mean_surface_energy_J_per_m2": 0.96, "ionisation_energy_eV": [5.24, 5.13], "electron_affinity_eV": [-0.7, -0.82], "ionisation_energy_hse06_eV": [6.02, 5.91], "electron_affinity_hse06_eV": [-0.9, -1.01], "filled_surface_states_above_valence_top_eV": 0.81, "empty_surface_states_below_conduction_bottom_eV": 1.59, "mean_tensile_surface_stress_averaged_over_directions_N_per_m": -0.1, "outer_atoms_move_out_from_slab_middle_A": [{"Sr": -0.15}, {"Sr": -0.33}]}, "ground_state": {"method": "r²SCAN", "program": "dft", "energy_above_hull_meV_per_atom": 0, "magnetic_order": "none"}, "notes_on_the_results": {"notes": ["The lowest of the face's empty states lies only 0.77 eV under the lower of the two vacuum levels. If it's on that side, it may reach well outside the face."]}, "run_times": {"this_property": ["The learned potential PET-OMat, first guess at the structure, which DFT may not use (42 atoms): 8 s on 4 vCPUs (Intel Xeon).", "The learned potential PET-OMat, screening and relaxations of candidate slabs, 7 runs: from 11 s (at most 128 atoms) to 18 min (at most 200 atoms, 6 faces) on 16 vCPUs, summing to 49 min.", "r²SCAN relaxation in a fixed cell, 6 runs (cell with vacuum): from 57 s (84 atoms, 6 k-points, 6 steps) to 3.5 min (210 atoms, 3 k-points, 7 steps) on 16 vCPUs, summing to 13 min.", "r²SCAN single point, 18 runs: from 16 s (84 atoms, 4 k-points, cell with vacuum) to 12 min (210 atoms, 32 k-points, cell with vacuum) on 16 vCPUs, summing to 45 min.", "r²SCAN single point, 4 runs (42 atoms): from 18 s (3×3×3 k-mesh) to 39 s (30 k-points) on 4 vCPUs (AMD EPYC), summing to 1.8 min.", "r²SCAN single point with band energies, 3 runs (cell with vacuum): from 2.0 min (126 atoms, 9 k-points, bands at 14 k-points) to 8.4 min (210 atoms, 6 k-points, bands at 17 k-points) on 16 vCPUs, summing to 18 min.", "r²SCAN single point with band energies, 2 runs (42 atoms, bands at 1 k-point): 13 s (12 k-points) and 18 s (3×3×3 k-mesh) on 4 vCPUs (AMD EPYC).", "HSE06 single point, 2 runs: 26 s (42 atoms, 12 k-points) and 2.0 min (84 atoms, 4 k-points, cell with vacuum) on 16 vCPUs (Intel Xeon).", "Together these used 34 vCPU-hours.", "These runs were for 5 cuts of its faces together."]}}